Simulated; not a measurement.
{"material": "amorphous La₀.₅Si₀.₅O₁.₀₇N₀.₄₆ on GaN", "family": "amorphous insulators on GaN and silicon carbide", "design": {"channel": "GaN", "host": "La", "guest": "Si", "share": 0.5, "nitrogen": 0.3}, "what": "one periodic stack of amorphous La₀.₅Si₀.₅O₁.₀₇N₀.₄₆ and GaN(0001), with two interfaces", "formula": "Ga120La22H18N142O53Si22", "method": "Quenched from the melt with the learned potential PET-MAD, and partly relaxed in r²SCAN with the channel's inner planes held. The barriers use this stack's line-up, HSE06 edges for the channel, and dielectric-dependent PBE0 edges for the vibrating glass. The channel is two mirrored halves, whose backs are capped with hydrogen and face each other across a gap.", "check_against_measurements": {"summary": "Barriers for holes were compared with 18 photoemission values from three groups, mostly of simple oxides on GaN. A change of insulator within one group's values was 0.63 eV off, against 1.03 eV for predicting no change, but among the metal oxides alone it was hardly better than predicting no change. Barriers for electrons failed the same check (1.6 eV off, no better than no change), and oxynitrides, the interface's own dipole and the other properties are unchecked.", "properties": {"barrier for holes": {"bar": "missed, with an error in a change of 0.63 eV, where 0.5 was allowed and predicting no change gives 1.03", "least_change_taken_as_resolved": "0.65 eV"}}, "failed": {"barrier for electrons": "an error in a change of 1.63 eV, against a bar of 0.50 and 1.60 for predicting no change"}}, "known_limit": "Against 12 measured cases on GaN and SiC, ten of this method's conduction edges were within about 0.8 eV, as often high as low. MgO's was about 3 eV too low, and that of an oxide of Al and Ti 1.5 eV too high. So a change in the barrier for electrons between insulators was no better than predicting none.", "caveats": ["By our own rule, a cell is partly crystallised if its cations' strongest Bragg peak is over half a perfect crystal's. Glassy ones have 0.15 to 0.4 of it, and some lie between.", "The hybrid's gaps of these glasses can miss those of real films by about 2 eV either way. Silica's is 9.9 eV against a measured 8.9 (Afanas'ev and Stesmans, 2000), and MgO's barriers on GaN are 2.3 eV for holes and 0.1 for electrons, against a measured 1.2 and 2.8 (Supardan and colleagues, 2019)."], "against_photoemission": "This very pair wasn't compared. In the check's La₂O₃ on GaN, the barrier for holes is 0.97 eV below one group's measured value. In the check's SiO₂ on GaN, the barrier for holes is within 0.1 eV of the median of 2 series of measurements (whose values span 1.2 eV). Nitrogen moves the valence edge, and this design may miss by another amount.", "quench_ps": 13.8, "partly_crystallised": false, "strongest_bragg_peak_of_the_cations": 0.278, "barriers_ev": {"electrons": 2.435, "holes": -0.62}, "r2scan_gap_at_one_k_point_ev": 0.704, "largest_force_left_ev_angstrom": 0.097, "structure_from_learned_potential": {"lattice_angstrom": [[9.567, 5.524, 0.0], [-9.567, 5.524, 0.0], [0.0, 0.0, 47.274]], "sites_fractional": [["Ga", 0.0018, 0.4949, 0.5929], ["Ga", 0.1697, 0.8338, 0.586], ["Ga", 0.9986, 0.0002, 0.5954], ["Ga", 0.1704, 0.3316, 0.5917], ["Ga", 0.337, 0.6704, 0.5927], ["Ga", 0.3423, 0.1651, 0.5932], ["Ga", 0.5076, 0.4979, 0.5897], ["Ga", 0.6726, 0.8252, 0.5925], ["Ga", 0.5059, 0.9974, 0.5928], ["Ga", 0.6671, 0.327, 0.5954], ["Ga", 0.838, 0.6617, 0.5926], ["Ga", 0.8393, 0.1681, 0.5953], ["N", 0.1674, 0.6647, 0.5798], ["N", 0.3393, 0.9954, 0.5786], ["N", 0.1712, 0.1633, 0.5808], ["N", 0.3382, 0.5025, 0.5805], ["N", 0.5071, 0.832, 0.5803], ["N", 0.5051, 0.3304, 0.5787], ["N", 0.6747, 0.6645, 0.5777], ["N", 0.8334, 0.9981, 0.5804], ["N", 0.6705, 0.1631, 0.5804], ["N", 0.8348, 0.4934, 0.5807], ["N", 0.0021, 0.8335, 0.5805], ["N", 0.0042, 0.3319, 0.5787], ["Ga", 0.1663, 0.6646, 0.5375], ["Ga", 0.3358, 0.0012, 0.5372], ["Ga", 0.167, 0.1657, 0.5389], ["Ga", 0.3336, 0.5001, 0.5382], ["Ga", 0.5016, 0.8338, 0.5384], ["Ga", 0.5013, 0.3325, 0.5379], ["Ga", 0.6678, 0.6671, 0.5373], ["Ga", 0.8334, 0.0006, 0.539], ["Ga", 0.668, 0.1669, 0.539], ["Ga", 0.8326, 0.4981, 0.5388], ["Ga", 0.9983, 0.8338, 0.5379], ["Ga", 0.9996, 0.3323, 0.5381], ["N", 0.0, 0.5, 0.525], ["N", 0.1667, 0.8333, 0.525], ["N", 0.0, 0.0, 0.525], ["N", 0.1667, 0.3333, 0.525], ["N", 0.3333, 0.6667, 0.525], ["N", 0.3333, 0.1667, 0.525], ["N", 0.5, 0.5, 0.525], ["N", 0.6667, 0.8333, 0.525], ["N", 0.5, 0.0, 0.525], ["N", 0.6667, 0.3333, 0.525], ["N", 0.8333, 0.6667, 0.525], ["N", 0.8333, 0.1667, 0.525], ["Ga", 0.0, 0.5, 0.4836], ["Ga", 0.1667, 0.8333, 0.4836], ["Ga", 0.0, 0.0, 0.4836], ["Ga", 0.1667, 0.3333, 0.4836], ["Ga", 0.3333, 0.6667, 0.4836], ["Ga", 0.3333, 0.1667, 0.4836], ["Ga", 0.5, 0.5, 0.4836], ["Ga", 0.6667, 0.8333, 0.4836], ["Ga", 0.5, 0.0, 0.4836], ["Ga", 0.6667, 0.3333, 0.4836], ["Ga", 0.8333, 0.6667, 0.4836], ["Ga", 0.8333, 0.1667, 0.4836], ["N", 0.1667, 0.6667, 0.4701], ["N", 0.3333, 1.0, 0.4701], ["N", 0.1667, 0.1667, 0.4701], ["N", 0.3333, 0.5, 0.4701], ["N", 0.5, 0.8333, 0.4701], ["N", 0.5, 0.3333, 0.4701], ["N", 0.6667, 0.6667, 0.4701], ["N", 0.8333, 1.0, 0.4701], ["N", 0.6667, 0.1667, 0.4701], ["N", 0.8333, 0.5, 0.4701], ["N", 0.0, 0.8333, 0.4701], ["N", 1.0, 0.3333, 0.4701], ["Ga", 0.1667, 0.6667, 0.4287], ["Ga", 0.3333, 1.0, 0.4287], ["Ga", 0.1667, 0.1667, 0.4287], ["Ga", 0.3333, 0.5, 0.4287], ["Ga", 0.5, 0.8333, 0.4287], ["Ga", 0.5, 0.3333, 0.4287], ["Ga", 0.6667, 0.6667, 0.4287], ["Ga", 0.8333, 1.0, 0.4287], ["Ga", 0.6667, 0.1667, 0.4287], ["Ga", 0.8333, 0.5, 0.4287], ["Ga", 0.0, 0.8333, 0.4287], ["Ga", 1.0, 0.3333, 0.4287], ["N", 0.0, 0.5, 0.4152], ["N", 0.1667, 0.8333, 0.4152], ["N", 0.0, 0.0, 0.4152], ["N", 0.1667, 0.3333, 0.4152], ["N", 0.3333, 0.6667, 0.4152], ["N", 0.3333, 0.1667, 0.4152], ["N", 0.5, 0.5, 0.4152], ["N", 0.6667, 0.8333, 0.4152], ["N", 0.5, 0.0, 0.4152], ["N", 0.6667, 0.3333, 0.4152], ["N", 0.8333, 0.6667, 0.4152], ["N", 0.8333, 0.1667, 0.4152], ["Ga", 0.0, 0.5, 0.3738], ["Ga", 0.1667, 0.8333, 0.3738], ["Ga", 0.0, 0.0, 0.3738], ["Ga", 0.1667, 0.3333, 0.3738], ["Ga", 0.3333, 0.6667, 0.3738], ["Ga", 0.3333, 0.1667, 0.3738], ["Ga", 0.5, 0.5, 0.3738], ["Ga", 0.6667, 0.8333, 0.3738], ["Ga", 0.5, 0.0, 0.3738], ["Ga", 0.6667, 0.3333, 0.3738], ["Ga", 0.8333, 0.6667, 0.3738], ["Ga", 0.8333, 0.1667, 0.3738], ["N", 0.1667, 0.6667, 0.3602], ["N", 0.3333, 1.0, 0.3602], ["N", 0.1667, 0.1667, 0.3602], ["N", 0.3333, 0.5, 0.3602], ["N", 0.5, 0.8333, 0.3602], ["N", 0.5, 0.3333, 0.3602], ["N", 0.6667, 0.6667, 0.3602], ["N", 0.8333, 1.0, 0.3602], ["N", 0.6667, 0.1667, 0.3602], ["N", 0.8333, 0.5, 0.3602], ["N", 0.0, 0.8333, 0.3602], ["N", 1.0, 0.3333, 0.3602], ["H", 0.3333, 1.0, 0.3386], ["H", 0.1667, 0.1667, 0.3386], ["H", 0.3333, 0.5, 0.3386], ["H", 0.5, 0.8333, 0.3386], ["H", 0.6667, 0.6667, 0.3386], ["H", 0.6667, 0.1667, 0.3386], ["H", 0.8333, 0.5, 0.3386], ["H", 0.0, 0.8333, 0.3386], ["H", 1.0, 0.3333, 0.3386], ["Ga", 0.0033, 0.5002, 0.9999], ["Ga", 0.1685, 0.8316, 0.0018], ["Ga", 0.9972, 0.0007, 0.008], ["Ga", 0.1583, 0.3276, 0.9982], ["Ga", 0.333, 0.6606, 0.0004], ["Ga", 0.334, 0.1654, 0.0007], ["Ga", 0.5052, 0.4949, 0.9969], ["Ga", 0.671, 0.8348, 0.9969], ["Ga", 0.4949, 0.9933, 0.9998], ["Ga", 0.6786, 0.3222, 0.0021], ["Ga", 0.833, 0.6617, 0.9996], ["Ga", 0.8159, 0.1751, 0.0], ["N", 0.1701, 0.6653, 0.0151], ["N", 0.3319, 0.9985, 0.0141], ["N", 0.1667, 0.1666, 0.0138], ["N", 0.3337, 0.4921, 0.0113], ["N", 0.503, 0.8288, 0.0123], ["N", 0.5076, 0.331, 0.0124], ["N", 0.6682, 0.6671, 0.0113], ["N", 0.8311, 0.0066, 0.012], ["N", 0.6516, 0.1489, 0.0181], ["N", 0.8356, 0.4997, 0.0144], ["N", 0.9982, 0.8321, 0.0137], ["N", 0.9949, 0.3296, 0.0135], ["Ga", 0.1671, 0.6657, 0.0555], ["Ga", 0.3344, 0.0002, 0.0552], ["Ga", 0.1688, 0.1691, 0.0558], ["Ga", 0.3339, 0.4991, 0.0539], ["Ga", 0.5007, 0.8334, 0.0542], ["Ga", 0.5019, 0.3338, 0.0543], ["Ga", 0.6664, 0.6666, 0.0539], ["Ga", 0.83, 0.001, 0.0551], ["Ga", 0.6647, 0.1646, 0.0573], ["Ga", 0.834, 0.5, 0.0553], ["Ga", 0.9998, 0.8311, 0.056], ["Ga", 0.9995, 0.3331, 0.0547], ["N", 0.0, 0.5, 0.0685], ["N", 0.1667, 0.8333, 0.0685], ["N", 0.0, 0.0, 0.0685], ["N", 0.1667, 0.3333, 0.0685], ["N", 0.3333, 0.6667, 0.0685], ["N", 0.3333, 0.1667, 0.0685], ["N", 0.5, 0.5, 0.0685], ["N", 0.6667, 0.8333, 0.0685], ["N", 0.5, 0.0, 0.0685], ["N", 0.6667, 0.3333, 0.0685], ["N", 0.8333, 0.6667, 0.0685], ["N", 0.8333, 0.1667, 0.0685], ["Ga", 0.0, 0.5, 0.1099], ["Ga", 0.1667, 0.8333, 0.1099], ["Ga", 0.0, 0.0, 0.1099], ["Ga", 0.1667, 0.3333, 0.1099], ["Ga", 0.3333, 0.6667, 0.1099], ["Ga", 0.3333, 0.1667, 0.1099], ["Ga", 0.5, 0.5, 0.1099], ["Ga", 0.6667, 0.8333, 0.1099], ["Ga", 0.5, 0.0, 0.1099], ["Ga", 0.6667, 0.3333, 0.1099], ["Ga", 0.8333, 0.6667, 0.1099], ["Ga", 0.8333, 0.1667, 0.1099], ["N", 0.1667, 0.6667, 0.1234], ["N", 0.3333, 1.0, 0.1234], ["N", 0.1667, 0.1667, 0.1234], ["N", 0.3333, 0.5, 0.1234], ["N", 0.5, 0.8333, 0.1234], ["N", 0.5, 0.3333, 0.1234], ["N", 0.6667, 0.6667, 0.1234], ["N", 0.8333, 1.0, 0.1234], ["N", 0.6667, 0.1667, 0.1234], ["N", 0.8333, 0.5, 0.1234], ["N", 0.0, 0.8333, 0.1234], ["N", 1.0, 0.3333, 0.1234], ["Ga", 0.1667, 0.6667, 0.1648], ["Ga", 0.3333, 1.0, 0.1648], ["Ga", 0.1667, 0.1667, 0.1648], ["Ga", 0.3333, 0.5, 0.1648], ["Ga", 0.5, 0.8333, 0.1648], ["Ga", 0.5, 0.3333, 0.1648], ["Ga", 0.6667, 0.6667, 0.1648], ["Ga", 0.8333, 1.0, 0.1648], ["Ga", 0.6667, 0.1667, 0.1648], ["Ga", 0.8333, 0.5, 0.1648], ["Ga", 0.0, 0.8333, 0.1648], ["Ga", 1.0, 0.3333, 0.1648], ["N", 0.0, 0.5, 0.1784], ["N", 0.1667, 0.8333, 0.1784], ["N", 0.0, 0.0, 0.1784], ["N", 0.1667, 0.3333, 0.1784], ["N", 0.3333, 0.6667, 0.1784], ["N", 0.3333, 0.1667, 0.1784], ["N", 0.5, 0.5, 0.1784], ["N", 0.6667, 0.8333, 0.1784], ["N", 0.5, 0.0, 0.1784], ["N", 0.6667, 0.3333, 0.1784], ["N", 0.8333, 0.6667, 0.1784], ["N", 0.8333, 0.1667, 0.1784], ["Ga", 0.0, 0.5, 0.2198], ["Ga", 0.1667, 0.8333, 0.2198], ["Ga", 0.0, 0.0, 0.2198], ["Ga", 0.1667, 0.3333, 0.2198], ["Ga", 0.3333, 0.6667, 0.2198], ["Ga", 0.3333, 0.1667, 0.2198], ["Ga", 0.5, 0.5, 0.2198], ["Ga", 0.6667, 0.8333, 0.2198], ["Ga", 0.5, 0.0, 0.2198], ["Ga", 0.6667, 0.3333, 0.2198], ["Ga", 0.8333, 0.6667, 0.2198], ["Ga", 0.8333, 0.1667, 0.2198], ["N", 0.1667, 0.6667, 0.2333], ["N", 0.3333, 1.0, 0.2333], ["N", 0.1667, 0.1667, 0.2333], ["N", 0.3333, 0.5, 0.2333], ["N", 0.5, 0.8333, 0.2333], ["N", 0.5, 0.3333, 0.2333], ["N", 0.6667, 0.6667, 0.2333], ["N", 0.8333, 1.0, 0.2333], ["N", 0.6667, 0.1667, 0.2333], ["N", 0.8333, 0.5, 0.2333], ["N", 0.0, 0.8333, 0.2333], ["N", 1.0, 0.3333, 0.2333], ["H", 0.3333, 1.0, 0.2549], ["H", 0.1667, 0.1667, 0.2549], ["H", 0.3333, 0.5, 0.2549], ["H", 0.5, 0.8333, 0.2549], ["H", 0.6667, 0.6667, 0.2549], ["H", 0.6667, 0.1667, 0.2549], ["H", 0.8333, 0.5, 0.2549], ["H", 0.0, 0.8333, 0.2549], ["H", 1.0, 0.3333, 0.2549], ["O", 0.4144, 0.126, 0.909], ["O", 0.8524, 0.8687, 0.6909], ["O", 0.1331, 0.0176, 0.7047], ["Si", 0.1043, 0.2893, 0.6987], ["La", 0.7443, 0.634, 0.9108], ["Si", 0.1576, 0.7598, 0.8975], ["N", 0.5952, 0.2291, 0.7569], ["N", 0.4299, 0.337, 0.7354], ["La", 0.6546, 0.3489, 0.7148], ["O", 0.3469, 0.7067, 0.6315], ["N", 0.9757, 0.113, 0.7791], ["O", 0.467, 0.09, 0.8487], ["La", 0.6782, 0.7061, 0.7248], ["La", 0.3587, 0.2318, 0.8709], ["N", 0.9484, 0.5845, 0.8181], ["N", 0.2147, 0.8104, 0.761], ["N", 0.3651, 0.1427, 0.6308], ["Si", 0.6872, 0.7241, 0.812], ["Si", 0.1221, 0.5017, 0.8689], ["N", 0.1689, 0.8143, 0.9615], ["O", 0.0417, 0.7471, 0.7131], ["O", 0.1332, 0.6572, 0.8714], ["O", 0.7223, 0.8604, 0.9589], ["N", 0.0512, 0.9076, 0.7919], ["La", 0.0458, 0.611, 0.682], ["O", 0.1712, 0.3618, 0.7307], ["O", 0.3012, 0.7985, 0.9156], ["La", 0.9201, 0.3064, 0.9373], ["La", 0.7764, 0.9896, 0.6622], ["La", 0.9683, 0.6379, 0.7559], ["O", 0.055, 0.3781, 0.6771], ["O", 0.6482, 0.2829, 0.6334], ["O", 0.0222, 0.4847, 0.6319], ["Si", 0.7506, 0.9042, 0.9259], ["N", 0.735, 0.257, 0.9683], ["O", 0.8957, 0.91, 0.9143], ["La", 0.5523, 0.28, 0.942], ["Si", 0.0181, 0.3402, 0.6425], ["La", 0.3895, 0.5384, 0.6606], ["N", 0.4842, 0.8085, 0.6795], ["O", 0.8731, 0.6689, 0.9602], ["O", 0.5196, 0.4808, 0.958], ["Si", 0.801, 0.3044, 0.8742], ["Si", 0.0127, 0.4777, 0.8103], ["La", 0.1936, 0.1927, 0.8008], ["N", 0.6884, 0.5663, 0.8203], ["N", 0.9636, 0.1311, 0.7032], ["N", 0.4247, 0.5733, 0.7122], ["O", 0.3284, 0.1699, 0.9621], ["O", 0.8834, 0.3195, 0.8028], ["N", 0.8727, 0.193, 0.6345], ["O", 0.3361, 0.6794, 0.9607], ["O", 0.4817, 0.8101, 0.7386], ["Si", 0.5093, 0.4738, 0.8124], ["Si", 0.5062, 0.1548, 0.6467], ["O", 0.7426, 0.3774, 0.8505], ["O", 0.6278, 0.7765, 0.9064], ["La", 0.9657, 0.1154, 0.8751], ["O", 0.9834, 0.9976, 0.6337], ["N", 0.4624, 0.325, 0.7953], ["O", 0.5018, 0.1484, 0.6806], ["O", 0.1656, 0.3465, 0.6313], ["Si", 0.2155, 0.9279, 0.7841], ["Si", 0.0161, 0.6623, 0.9518], ["O", 0.7458, 0.5659, 0.7371], ["La", 0.3587, 0.732, 0.7809], ["Si", 0.4132, 0.9385, 0.8326], ["Si", 0.3186, 0.8116, 0.9508], ["La", 0.2811, 0.9307, 0.7191], ["O", 0.7685, 0.0543, 0.9174], ["O", 0.7207, 0.295, 0.9041], ["O", 0.263, 0.5228, 0.8841], ["O", 0.9048, 0.4355, 0.724], ["O", 0.2541, 0.8433, 0.6639], ["Si", 0.449, 0.2462, 0.763], ["Si", 0.9363, 0.9469, 0.776], ["Si", 0.3393, 0.3989, 0.7196], ["O", 0.1666, 0.9017, 0.8869], ["O", 0.5015, 0.992, 0.6353], ["O", 0.1006, 0.5172, 0.7803], ["La", 0.0497, 0.8368, 0.8406], ["N", 0.1762, 0.2122, 0.9018], ["N", 0.5099, 0.6296, 0.804], ["O", 0.8256, 0.6471, 0.6318], ["O", 0.7265, 0.8149, 0.8408], ["O", 0.9206, 0.9063, 0.7416], ["O", 0.4313, 0.8406, 0.8567], ["O", 0.2413, 0.6718, 0.7093], ["O", 0.5181, 0.4607, 0.8989], ["La", 0.5441, 0.0203, 0.8935], ["O", 0.7439, 0.1465, 0.8626], ["O", 0.1234, 0.0936, 0.8454], ["N", 0.2635, 0.3212, 0.6867], ["O", 0.5409, 0.5138, 0.6281], ["O", 0.0147, 0.678, 0.9168], ["La", 0.1563, 0.0339, 0.9298], ["O", 0.6412, 0.6083, 0.6756], ["Si", 0.8068, 0.5405, 0.8388], ["La", 0.9475, 0.2861, 0.7555], ["La", 0.4901, 0.6567, 0.8618], ["Si", 0.9759, 0.9851, 0.711], ["O", 0.777, 0.8144, 0.7845], ["La", 0.6364, 0.209, 0.8061], ["Si", 0.686, 0.6424, 0.6431], ["O", 0.5202, 0.9613, 0.8063], ["O", 0.1245, 0.4783, 0.8342], ["O", 0.13, 0.3068, 0.9597], ["O", 0.6788, 0.7838, 0.6317], ["O", 0.4567, 0.9591, 0.9597], ["O", 0.847, 0.6394, 0.867], ["La", 0.1851, 0.106, 0.6587], ["La", 0.3197, 0.4418, 0.9295], ["N", 0.0156, 0.5186, 0.9606], ["Si", 0.392, 0.8384, 0.6543], ["Si", 0.4054, 0.7182, 0.7106], ["N", 0.257, 0.8803, 0.8169], ["N", 0.2999, 0.0887, 0.7686], ["O", 0.4035, 0.4205, 0.8403], ["N", 0.973, 0.369, 0.8821]]}, "structure_after_r2scan": {"lattice_angstrom": [[9.567, 5.524, 0.0], [-9.567, 5.524, 0.0], [0.0, 0.0, 47.274]], "sites_fractional": [["Ga", 0.0009, 0.4977, 0.5932], ["Ga", 0.1696, 0.8358, 0.5873], ["Ga", 0.998, 0.0023, 0.5956], ["Ga", 0.169, 0.3346, 0.592], ["Ga", 0.3363, 0.6732, 0.5932], ["Ga", 0.341, 0.1687, 0.5939], ["Ga", 0.507, 0.5002, 0.5902], ["Ga", 0.6719, 0.8278, 0.5929], ["Ga", 0.5051, 0.0003, 0.5934], ["Ga", 0.6664, 0.3294, 0.5953], ["Ga", 0.8367, 0.6641, 0.5932], ["Ga", 0.8389, 0.1708, 0.5959], ["N", 0.1669, 0.6667, 0.5797], ["N", 0.3386, 0.9981, 0.579], ["N", 0.1705, 0.1666, 0.5806], ["N", 0.338, 0.5054, 0.5804], ["N", 0.5065, 0.8349, 0.5803], ["N", 0.505, 0.3333, 0.5787], ["N", 0.674, 0.6671, 0.5779], ["N", 0.8327, 0.0003, 0.5804], ["N", 0.6696, 0.1652, 0.5804], ["N", 0.8339, 0.4962, 0.5807], ["N", 0.0017, 0.8348, 0.5804], ["N", 0.0033, 0.3346, 0.5786], ["Ga", 0.1662, 0.665, 0.5379], ["Ga", 0.3356, 0.0014, 0.5378], ["Ga", 0.167, 0.1663, 0.5392], ["Ga", 0.3336, 0.5005, 0.5387], ["Ga", 0.5017, 0.8343, 0.5388], ["Ga", 0.5012, 0.3329, 0.5383], ["Ga", 0.6679, 0.6674, 0.5376], ["Ga", 0.8332, 0.0009, 0.5393], ["Ga", 0.668, 0.1669, 0.5393], ["Ga", 0.8325, 0.4986, 0.5391], ["Ga", 0.9984, 0.8339, 0.5384], ["Ga", 0.9995, 0.3326, 0.5383], ["N", 0.0, 0.5, 0.525], ["N", 0.1667, 0.8333, 0.525], ["N", 0.0, 0.0, 0.525], ["N", 0.1667, 0.3333, 0.525], ["N", 0.3333, 0.6667, 0.525], ["N", 0.3333, 0.1667, 0.525], ["N", 0.5, 0.5, 0.525], ["N", 0.6667, 0.8333, 0.525], ["N", 0.5, 0.0, 0.525], ["N", 0.6667, 0.3333, 0.525], ["N", 0.8333, 0.6667, 0.525], ["N", 0.8333, 0.1667, 0.525], ["Ga", 0.0, 0.5, 0.4836], ["Ga", 0.1667, 0.8333, 0.4836], ["Ga", 0.0, 0.0, 0.4836], ["Ga", 0.1667, 0.3333, 0.4836], ["Ga", 0.3333, 0.6667, 0.4836], ["Ga", 0.3333, 0.1667, 0.4836], ["Ga", 0.5, 0.5, 0.4836], ["Ga", 0.6667, 0.8333, 0.4836], ["Ga", 0.5, 0.0, 0.4836], ["Ga", 0.6667, 0.3333, 0.4836], ["Ga", 0.8333, 0.6667, 0.4836], ["Ga", 0.8333, 0.1667, 0.4836], ["N", 0.1667, 0.6667, 0.4701], ["N", 0.3333, 1.0, 0.4701], ["N", 0.1667, 0.1667, 0.4701], ["N", 0.3333, 0.5, 0.4701], ["N", 0.5, 0.8333, 0.4701], ["N", 0.5, 0.3333, 0.4701], ["N", 0.6667, 0.6667, 0.4701], ["N", 0.8333, 1.0, 0.4701], ["N", 0.6667, 0.1667, 0.4701], ["N", 0.8333, 0.5, 0.4701], ["N", 0.0, 0.8333, 0.4701], ["N", 1.0, 0.3333, 0.4701], ["Ga", 0.1667, 0.6667, 0.4287], ["Ga", 0.3333, 1.0, 0.4287], ["Ga", 0.1667, 0.1667, 0.4287], ["Ga", 0.3333, 0.5, 0.4287], ["Ga", 0.5, 0.8333, 0.4287], ["Ga", 0.5, 0.3333, 0.4287], ["Ga", 0.6667, 0.6667, 0.4287], ["Ga", 0.8333, 1.0, 0.4287], ["Ga", 0.6667, 0.1667, 0.4287], ["Ga", 0.8333, 0.5, 0.4287], ["Ga", 0.0, 0.8333, 0.4287], ["Ga", 1.0, 0.3333, 0.4287], ["N", 0.0, 0.5, 0.4152], ["N", 0.1667, 0.8333, 0.4152], ["N", 0.0, 0.0, 0.4152], ["N", 0.1667, 0.3333, 0.4152], ["N", 0.3333, 0.6667, 0.4152], ["N", 0.3333, 0.1667, 0.4152], ["N", 0.5, 0.5, 0.4152], ["N", 0.6667, 0.8333, 0.4152], ["N", 0.5, 0.0, 0.4152], ["N", 0.6667, 0.3333, 0.4152], ["N", 0.8333, 0.6667, 0.4152], ["N", 0.8333, 0.1667, 0.4152], ["Ga", 0.0, 0.5, 0.3738], ["Ga", 0.1667, 0.8333, 0.3738], ["Ga", 0.0, 0.0, 0.3738], ["Ga", 0.1667, 0.3333, 0.3738], ["Ga", 0.3333, 0.6667, 0.3738], ["Ga", 0.3333, 0.1667, 0.3738], ["Ga", 0.5, 0.5, 0.3738], ["Ga", 0.6667, 0.8333, 0.3738], ["Ga", 0.5, 0.0, 0.3738], ["Ga", 0.6667, 0.3333, 0.3738], ["Ga", 0.8333, 0.6667, 0.3738], ["Ga", 0.8333, 0.1667, 0.3738], ["N", 0.1667, 0.6667, 0.3602], ["N", 0.3333, 1.0, 0.3602], ["N", 0.1667, 0.1667, 0.3602], ["N", 0.3333, 0.5, 0.3602], ["N", 0.5, 0.8333, 0.3602], ["N", 0.5, 0.3333, 0.3602], ["N", 0.6667, 0.6667, 0.3602], ["N", 0.8333, 1.0, 0.3602], ["N", 0.6667, 0.1667, 0.3602], ["N", 0.8333, 0.5, 0.3602], ["N", 0.0, 0.8333, 0.3602], ["N", 1.0, 0.3333, 0.3602], ["H", 0.3333, 1.0, 0.3386], ["H", 0.1667, 0.1667, 0.3386], ["H", 0.3333, 0.5, 0.3386], ["H", 0.5, 0.8333, 0.3386], ["H", 0.6667, 0.6667, 0.3386], ["H", 0.6667, 0.1667, 0.3386], ["H", 0.8333, 0.5, 0.3386], ["H", 0.0, 0.8333, 0.3386], ["H", 1.0, 0.3333, 0.3386], ["Ga", 0.0001, 0.5025, 0.9994], ["Ga", 0.1661, 0.8341, 0.0018], ["Ga", 0.9948, 0.0026, 0.0077], ["Ga", 0.1551, 0.3296, 0.9983], ["Ga", 0.3303, 0.6638, 1.0], ["Ga", 0.3318, 0.1674, 0.0005], ["Ga", 0.5012, 0.4976, 0.9976], ["Ga", 0.6678, 0.8369, 0.997], ["Ga", 0.4935, 0.996, 0.9992], ["Ga", 0.6756, 0.3233, 0.0016], ["Ga", 0.8297, 0.6636, 0.9995], ["Ga", 0.8129, 0.1778, 0.9992], ["N", 0.1676, 0.6673, 0.015], ["N", 0.3303, 0.0005, 0.0142], ["N", 0.1645, 0.1686, 0.0141], ["N", 0.3303, 0.4952, 0.0118], ["N", 0.5005, 0.831, 0.0123], ["N", 0.5053, 0.3329, 0.0126], ["N", 0.6662, 0.6697, 0.0118], ["N", 0.8288, 0.0083, 0.0122], ["N", 0.6489, 0.1505, 0.0181], ["N", 0.8324, 0.5015, 0.0144], ["N", 0.9957, 0.8338, 0.0138], ["N", 0.9919, 0.3322, 0.0136], ["Ga", 0.1668, 0.6658, 0.0553], ["Ga", 0.3345, 0.0006, 0.0549], ["Ga", 0.1686, 0.1692, 0.0556], ["Ga", 0.3332, 0.4995, 0.0538], ["Ga", 0.5003, 0.8337, 0.0539], ["Ga", 0.5019, 0.3339, 0.0541], ["Ga", 0.6663, 0.667, 0.0538], ["Ga", 0.8295, 0.0014, 0.0548], ["Ga", 0.6646, 0.1646, 0.057], ["Ga", 0.8337, 0.5001, 0.055], ["Ga", 0.9995, 0.8314, 0.0557], ["Ga", 0.9989, 0.3334, 0.0544], ["N", 0.0, 0.5, 0.0685], ["N", 0.1667, 0.8333, 0.0685], ["N", 0.0, 0.0, 0.0685], ["N", 0.1667, 0.3333, 0.0685], ["N", 0.3333, 0.6667, 0.0685], ["N", 0.3333, 0.1667, 0.0685], ["N", 0.5, 0.5, 0.0685], ["N", 0.6667, 0.8333, 0.0685], ["N", 0.5, 0.0, 0.0685], ["N", 0.6667, 0.3333, 0.0685], ["N", 0.8333, 0.6667, 0.0685], ["N", 0.8333, 0.1667, 0.0685], ["Ga", 0.0, 0.5, 0.1099], ["Ga", 0.1667, 0.8333, 0.1099], ["Ga", 0.0, 0.0, 0.1099], ["Ga", 0.1667, 0.3333, 0.1099], ["Ga", 0.3333, 0.6667, 0.1099], ["Ga", 0.3333, 0.1667, 0.1099], ["Ga", 0.5, 0.5, 0.1099], ["Ga", 0.6667, 0.8333, 0.1099], ["Ga", 0.5, 0.0, 0.1099], ["Ga", 0.6667, 0.3333, 0.1099], ["Ga", 0.8333, 0.6667, 0.1099], ["Ga", 0.8333, 0.1667, 0.1099], ["N", 0.1667, 0.6667, 0.1234], ["N", 0.3333, 1.0, 0.1234], ["N", 0.1667, 0.1667, 0.1234], ["N", 0.3333, 0.5, 0.1234], ["N", 0.5, 0.8333, 0.1234], ["N", 0.5, 0.3333, 0.1234], ["N", 0.6667, 0.6667, 0.1234], ["N", 0.8333, 1.0, 0.1234], ["N", 0.6667, 0.1667, 0.1234], ["N", 0.8333, 0.5, 0.1234], ["N", 0.0, 0.8333, 0.1234], ["N", 1.0, 0.3333, 0.1234], ["Ga", 0.1667, 0.6667, 0.1648], ["Ga", 0.3333, 1.0, 0.1648], ["Ga", 0.1667, 0.1667, 0.1648], ["Ga", 0.3333, 0.5, 0.1648], ["Ga", 0.5, 0.8333, 0.1648], ["Ga", 0.5, 0.3333, 0.1648], ["Ga", 0.6667, 0.6667, 0.1648], ["Ga", 0.8333, 1.0, 0.1648], ["Ga", 0.6667, 0.1667, 0.1648], ["Ga", 0.8333, 0.5, 0.1648], ["Ga", 0.0, 0.8333, 0.1648], ["Ga", 1.0, 0.3333, 0.1648], ["N", 0.0, 0.5, 0.1784], ["N", 0.1667, 0.8333, 0.1784], ["N", 0.0, 0.0, 0.1784], ["N", 0.1667, 0.3333, 0.1784], ["N", 0.3333, 0.6667, 0.1784], ["N", 0.3333, 0.1667, 0.1784], ["N", 0.5, 0.5, 0.1784], ["N", 0.6667, 0.8333, 0.1784], ["N", 0.5, 0.0, 0.1784], ["N", 0.6667, 0.3333, 0.1784], ["N", 0.8333, 0.6667, 0.1784], ["N", 0.8333, 0.1667, 0.1784], ["Ga", 0.0, 0.5, 0.2198], ["Ga", 0.1667, 0.8333, 0.2198], ["Ga", 0.0, 0.0, 0.2198], ["Ga", 0.1667, 0.3333, 0.2198], ["Ga", 0.3333, 0.6667, 0.2198], ["Ga", 0.3333, 0.1667, 0.2198], ["Ga", 0.5, 0.5, 0.2198], ["Ga", 0.6667, 0.8333, 0.2198], ["Ga", 0.5, 0.0, 0.2198], ["Ga", 0.6667, 0.3333, 0.2198], ["Ga", 0.8333, 0.6667, 0.2198], ["Ga", 0.8333, 0.1667, 0.2198], ["N", 0.1667, 0.6667, 0.2333], ["N", 0.3333, 1.0, 0.2333], ["N", 0.1667, 0.1667, 0.2333], ["N", 0.3333, 0.5, 0.2333], ["N", 0.5, 0.8333, 0.2333], ["N", 0.5, 0.3333, 0.2333], ["N", 0.6667, 0.6667, 0.2333], ["N", 0.8333, 1.0, 0.2333], ["N", 0.6667, 0.1667, 0.2333], ["N", 0.8333, 0.5, 0.2333], ["N", 0.0, 0.8333, 0.2333], ["N", 1.0, 0.3333, 0.2333], ["H", 0.3333, 1.0, 0.2549], ["H", 0.1667, 0.1667, 0.2549], ["H", 0.3333, 0.5, 0.2549], ["H", 0.5, 0.8333, 0.2549], ["H", 0.6667, 0.6667, 0.2549], ["H", 0.6667, 0.1667, 0.2549], ["H", 0.8333, 0.5, 0.2549], ["H", 0.0, 0.8333, 0.2549], ["H", 1.0, 0.3333, 0.2549], ["O", 0.4067, 0.1321, 0.9091], ["O", 0.8421, 0.8776, 0.6911], ["O", 0.1232, 0.0275, 0.7062], ["Si", 0.0992, 0.2946, 0.6988], ["La", 0.7413, 0.6409, 0.91], ["Si", 0.1518, 0.7693, 0.897], ["N", 0.5937, 0.247, 0.7582], ["N", 0.4297, 0.3539, 0.736], ["La", 0.6533, 0.3624, 0.716], ["O", 0.3427, 0.7137, 0.6314], ["N", 0.9686, 0.126, 0.7787], ["O", 0.4641, 0.1053, 0.8489], ["La", 0.6681, 0.7111, 0.7262], ["La", 0.3517, 0.2389, 0.8703], ["N", 0.946, 0.5986, 0.8182], ["N", 0.2149, 0.8274, 0.7616], ["N", 0.3643, 0.1538, 0.6316], ["Si", 0.6841, 0.7389, 0.8129], ["Si", 0.1177, 0.5115, 0.869], ["N", 0.1634, 0.8179, 0.9617], ["O", 0.0378, 0.7587, 0.7137], ["O", 0.1271, 0.6659, 0.8712], ["O", 0.7135, 0.8666, 0.9592], ["N", 0.0444, 0.9193, 0.7908], ["La", 0.0367, 0.6152, 0.6841], ["O", 0.1658, 0.3685, 0.7307], ["O", 0.2946, 0.8069, 0.9155], ["La", 0.9154, 0.3103, 0.9365], ["La", 0.7634, 0.9945, 0.6635], ["La", 0.9666, 0.6569, 0.7578], ["O", 0.055, 0.3872, 0.677], ["O", 0.6483, 0.2889, 0.6332], ["O", 0.018, 0.4901, 0.632], ["Si", 0.7404, 0.9068, 0.926], ["N", 0.7328, 0.2565, 0.9686], ["O", 0.887, 0.9139, 0.9152], ["La", 0.5452, 0.2927, 0.9406], ["Si", 0.0161, 0.3471, 0.6428], ["La", 0.3844, 0.5434, 0.6607], ["N", 0.4805, 0.8196, 0.6793], ["O", 0.8676, 0.6734, 0.9603], ["O", 0.511, 0.486, 0.9593], ["Si", 0.7974, 0.316, 0.8742], ["Si", 0.0103, 0.4922, 0.8105], ["La", 0.187, 0.2057, 0.7999], ["N", 0.6861, 0.5812, 0.8206], ["N", 0.9536, 0.1397, 0.7032], ["N", 0.4158, 0.5807, 0.7111], ["O", 0.3232, 0.1733, 0.9623], ["O", 0.8815, 0.3342, 0.8031], ["N", 0.8716, 0.1977, 0.6349], ["O", 0.3287, 0.6829, 0.9606], ["O", 0.4849, 0.8161, 0.7386], ["Si", 0.5063, 0.4888, 0.8137], ["Si", 0.5054, 0.1636, 0.647], ["O", 0.7405, 0.3913, 0.8508], ["O", 0.6181, 0.7771, 0.9067], ["La", 0.9566, 0.1239, 0.8746], ["O", 0.9836, 0.9988, 0.6334], ["N", 0.4549, 0.3403, 0.7961], ["O", 0.5035, 0.1573, 0.6808], ["O", 0.1634, 0.3552, 0.631], ["Si", 0.2118, 0.9448, 0.7843], ["Si", 0.0107, 0.6676, 0.9515], ["O", 0.7444, 0.579, 0.7388], ["La", 0.3562, 0.7473, 0.781], ["Si", 0.4046, 0.9531, 0.8326], ["Si", 0.3125, 0.8161, 0.9506], ["La", 0.2764, 0.9435, 0.7197], ["O", 0.7558, 0.0559, 0.9171], ["O", 0.7173, 0.3055, 0.9043], ["O", 0.2583, 0.5329, 0.8846], ["O", 0.9012, 0.448, 0.7233], ["O", 0.2494, 0.8545, 0.6625], ["Si", 0.4461, 0.2627, 0.7638], ["Si", 0.9279, 0.959, 0.7759], ["Si", 0.3339, 0.407, 0.7193], ["O", 0.1595, 0.9106, 0.8865], ["O", 0.4992, 0.9992, 0.6351], ["O", 0.0994, 0.5336, 0.7807], ["La", 0.0402, 0.8525, 0.8404], ["N", 0.1679, 0.2188, 0.9026], ["N", 0.506, 0.6458, 0.806], ["O", 0.8227, 0.653, 0.6321], ["O", 0.7286, 0.8324, 0.8415], ["O", 0.9068, 0.9147, 0.7417], ["O", 0.4202, 0.8534, 0.8568], ["O", 0.241, 0.6903, 0.7098], ["O", 0.5148, 0.4503, 0.9024], ["La", 0.5383, 0.0312, 0.8933], ["O", 0.7398, 0.1584, 0.8624], ["O", 0.1148, 0.1075, 0.8451], ["N", 0.2577, 0.3244, 0.6867], ["O", 0.5391, 0.5188, 0.6284], ["O", 0.0104, 0.687, 0.9168], ["La", 0.1508, 0.04, 0.9296], ["O", 0.6389, 0.6127, 0.6761], ["Si", 0.8043, 0.5541, 0.8386], ["La", 0.9413, 0.2983, 0.7556], ["La", 0.4826, 0.6746, 0.8612], ["Si", 0.9649, 0.994, 0.7115], ["O", 0.7697, 0.828, 0.785], ["La", 0.6336, 0.2218, 0.8066], ["Si", 0.6828, 0.6476, 0.6437], ["O", 0.512, 0.973, 0.8066], ["O", 0.121, 0.49, 0.8344], ["O", 0.1234, 0.3091, 0.9603], ["O", 0.6753, 0.7888, 0.632], ["O", 0.4515, 0.9611, 0.9598], ["O", 0.8445, 0.6527, 0.8671], ["La", 0.1784, 0.1024, 0.6597], ["La", 0.3136, 0.4451, 0.9291], ["N", 0.0076, 0.5219, 0.9602], ["Si", 0.3865, 0.8458, 0.6542], ["Si", 0.4025, 0.7289, 0.7104], ["N", 0.2494, 0.9006, 0.8174], ["N", 0.297, 0.1046, 0.7688], ["O", 0.4076, 0.439, 0.8427], ["N", 0.9686, 0.3789, 0.8825]]}, "definitions": "The barrier for holes is the channel's valence edge less the insulator's, and that for electrons is the insulator's conduction edge less the channel's. By our own rule, the glass's valence edge passes over one filled level for every 20 anions, which in oxides usually puts it 0.2 to 0.7 eV under the highest, and with nitrogen can put it further. Its conduction edge passes over up to as many empty levels that are spread over fewer than ten atoms.", "run_times": ["r²SCAN and HSE06 on the channel's crystal (4 atoms): 11 s on 16 vCPUs (Intel Xeon).", "melt, quench and vibrations of the glass with PET-MAD, 6 runs (106 atoms): 1,313 to 2,566 s each on 4 vCPUs (AMD EPYC, Intel Xeon).", "r²SCAN relaxation of the glass in the DFT code, 6 runs (106 atoms): 269 to 445 s each on 16 vCPUs (AMD EPYC, Intel Xeon).", "levels of the glass in the DFT code, once with HSE06 and twice with dielectric-dependent PBE0, 6 runs (106 atoms): 243 to 500 s each on 16 vCPUs (AMD EPYC, Intel Xeon).", "melt and quench of the insulator on the channel with PET-MAD, 10 runs (287 atoms): 1,179 to 2,441 s each on 16 vCPUs (AMD EPYC).", "r²SCAN relaxation of the stack in the DFT code, 10 runs (377 atoms): 474 to 2,913 s each on 16 vCPUs (AMD EPYC, Intel Xeon)."]}